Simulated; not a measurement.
{"property": "capture of carriers at a defect's level", "host": "polar orthorhombic HfO₂", "formula": "HfO2", "space_group": "Pca2_1", "defect": "an interstitial O", "symbol": "O_i", "level": "(+2/+1)", "method": "Every value is calculated by DFT, and not measured, in our plane-wave PAW DFT code. Each is under its method's name: the screened hybrid HSE06; DD-r²SCAN, which is r²SCAN with a share of 1/ε∞ = 0.212 of unscreened exact exchange; the middle-range hybrid HISS; or plain r²SCAN, whose gap is too narrow. The cell has 144 sites, on r²SCAN's lattice, with one mean-value k-point and smooth cutoffs centred on 510 eV (HSE06 and HISS) and 540 eV (DD-r²SCAN and r²SCAN). Each charge's start came from a search of many sites, shapes and spins in r²SCAN and HSE06, on an earlier build. HSE06 relaxed those starts. To find two states that a downhill path joins, one charge's structure is then given the other charge and relaxed. Each method relaxed both states at those spins, and followed each along the line through the minima, with closed shells kept unpolarised. Lower electronic states were searched for at both minima's structures, and not at the other points. The points take a looser SCF tolerance than the default, which moved a test's energy by under 0.2 meV. Where the carrier leaves its orbital on the defect, the difference of the two curves is extended as a straight line. Levels have Kumagai and Oba's correction (Phys. Rev. B 89, 195205), and count from that method's own band edges. The ions beyond the cell are added, as a second vibration that a point charge displaces, to the relaxation energies, Huang–Rhys factors, light, barriers and cross-sections. Cross-sections follow Alkauskas, Yan and Van de Walle (Phys. Rev. B 90, 075202), on each method's anharmonic curves. All take HSE06's electron–phonon coupling with the bands within 26 meV of the edge, uncorrected for the cell's charge, and a point charge's Sommerfeld factor at HSE06's harmonic mean mass. That analysis is by our own code. There is no spin–orbit coupling, dispersion term, vibrational entropy or narrowing of the gap by vibrations.", "lab_check": {"result": "This kind missed most of the marks that were set before it was compared with measurements. Only its levels passed. The figures are HSE06's, mostly for Si, Ge and GaN, and no gate oxide or silicon nitride was checked.", "levels": "Passed in HSE06 and DD-r²SCAN, and missed in the other two. 55 of 57 were found, and missed by 0.13 eV on average (10% of the gap), and by up to 0.67. DD-r²SCAN's missed by 0.13, HISS's by 0.18 and r²SCAN's by 0.28. Differences within a host missed by 0.14 eV, which is 90% of their mean size, though those over 0.2 eV had the right sign in 93% of pairs. The only three in oxides (Ga₂O₃ and ZnO) were all about 0.4 eV too shallow (34 to 71% of their depth). HSE06's gaps of GaN and AlN are 8% too narrow, and the other hybrids' 5 to 16% too wide. Oxides' gaps may be further off.", "relaxation_energies": "Missed. 20 were too large by 0.17 eV on average (53% of the measured mean), as an offset and not a factor, and the other hybrids' were larger still. In GaN about 0.07 eV of that comes from how the measured ones are defined. Changes within a host were good to 28%, and those over 0.1 eV had the right sign in 96% of pairs. Ten phonon energies were 37% too low, largely as they leave out the ions beyond the cell.", "light": "Missed. All 16 energies were too low, by 0.45 eV on average (17%; DD-r²SCAN's missed by 12% and HISS's by 11%) and by up to 1.3 in ZnO, though changes over 0.2 eV within a host all had the right sign. Ten widths in GaN were within 11% on average, but their order was unreliable.", "cross_sections": "Missed badly. 30 of 44 got a value. The 16 that release under three times their relaxation energy were off by a median factor of 10, and by up to 10⁵. The other 14 were off by a median factor of about 6,000, and by up to 10¹⁰ or more, nearly all too low, as were all 7 at attractive centres.", "barriers": "Missed. The cross-sections' own had a value for only 11, which missed by 0.02 eV on average, or as much as their size. Of the 16 classical barriers on the curves, 8 were under 0.1 eV, and the rest were 0.12 to 2.3 eV. So a high barrier or a small cross-section here doesn't show that the real capture is slow."}, "known_error": "A random sample, of 69 levels of 25 defects, was repeated in HSE06 in a cell about twice as large, at one k-point. In gaps over 2 eV the levels moved by 0.3% of the gap on average, the relaxation energies by 1.5% of their mean and the barriers by 5% of theirs. In narrower gaps those were 1.3%, 7% and 27%, the last mostly in a few cases. Cross-sections typically moved under twofold, but at worst by over 10⁵ (in Ge). By the later, fuller set of those repeats, about one in nine distances between the minima, and one in seven Huang–Rhys factors, moved by 10% or more. Searching 26 crossings in all coordinates changed their barriers by about 20% of their mean, and lowered 5 by over 0.1 eV. In a small cell, VASP's HSE06 repeated 172 sums of the two relaxation energies to 0.3% of their mean in the wider gaps, and to 0.5% in the narrower. In one more it ended in another electronic state, and was 55% higher. A barrier that rests on an extended curve is rough. Searching 61 defects again, with three times the random moves, found a lower state at 7 of their 183 stable charges (4%).", "definitions": "Q is the mass-weighted distance along the straight line from the higher charge's minimum (x = 0) to the lower's (x = 1). A charge's relaxation energy is its energy at the other's structure above its own minimum. Its phonon energy is from the cell's curvature along Q about that minimum, and its Huang–Rhys factor counts the phonons in its relaxation. A barrier on the curves is the least classical energy at which the two states meet, with the carrier at its band's edge. Tunnelling or a crossing off the line can make a real activation energy far lower, and a repulsive centre's field adds to it. Marcus's is (released − λ)²/4λ, for the mean relaxation energy λ, where the two are within twofold. A capture is inverted if it releases more than the final charge's relaxation energy. Light's energies are vertical ones, between the level and that band's edge. They're given where they lie in the gap and both charges keep the carrier on the defect, and don't show that it glows. A width is at half height, for a Gaussian. It takes one vibration along the line for all those in the cell, and so is narrower than they would give wherever soft and stiff ones both take part. A cross-section is for direct capture by many phonons alone, into one final structure, and is the coefficient over √(3kT/m), with the density-of-states mass. It leaves out capture through excited or hydrogen-like states, other vibrations, Auger capture and light, so a real one can be far larger. The carrier is taken to be in its band, though many oxides trap holes by themselves. A host's atom between the sites, with an empty site beside it, has sometimes just swung aside by about 1 Å, with its bonds whole. A small v is a vacancy.", "notes_with_values_in_HSE06_unless_they_name_another_method": ["Some of these results are doubtful; see the notes after them."], "band_gap_eV": {"HSE06": 6.09, "DD-r²SCAN": 6.88, "HISS": 6.97, "r²SCAN": 4.94}, "level_above_valence_band_eV": {"HSE06": 2.06, "DD-r²SCAN": 2.31, "HISS": 2.69, "r²SCAN": 1.05}, "distance_between_the_minima_u½Å": {"HSE06": 3.88, "DD-r²SCAN": 3.88, "HISS": 3.9, "r²SCAN": 4.07}, "longest_move_of_an_atom_Å": {"HSE06": 0.36, "DD-r²SCAN": 0.35, "HISS": 0.36, "r²SCAN": 0.36}, "part_of_each_relaxation_energy_from_ions_beyond_the_cell_eV": 0.29, "states": [{"charge": 2, "net_spin_μB": 0, "structure_in_HSE06": "One O lies between the sites, with 1 O at 1.43 Å and 2 Hf at 2.04 to 2.18 Å. One O lies between the sites, with 1 O at 1.44 Å and 3 Hf at 2.10 to 2.36 Å. A 3-fold site of O is empty, 1.16 Å from the O and 1.45 Å from the O. Those two atoms are 2.25 Å apart.", "relaxation_energy_eV": {"HSE06": 2.38, "DD-r²SCAN": 2.46, "HISS": 2.96, "r²SCAN": 1.58}, "phonon_energy_meV": {"HSE06": 61, "DD-r²SCAN": 61, "HISS": 66, "r²SCAN": 52}, "Huang_Rhys_factor": {"HSE06": 38.0, "DD-r²SCAN": 39.0, "HISS": 44.0, "r²SCAN": 28.0}}, {"charge": 1, "net_spin_μB": 1, "structure_in_HSE06": "One O lies between the sites, with 1 O at 1.42 Å and 3 Hf at 2.04 to 2.85 Å. One O lies between the sites, with 3 Hf at 2.05 to 2.32 Å and 4 O at 2.08 to 2.60 Å. A 3-fold site of O is empty, 1.34 Å from the O and 1.18 Å from the O. Those two atoms are 2.15 Å apart.", "relaxation_energy_eV": {"HSE06": 3.46, "DD-r²SCAN": 3.63, "HISS": 3.9, "r²SCAN": 3.06}, "phonon_energy_meV": {"HSE06": 34, "DD-r²SCAN": 34, "HISS": 35, "r²SCAN": 29}, "Huang_Rhys_factor": {"HSE06": 98.0, "DD-r²SCAN": 100.0, "HISS": 110.0, "r²SCAN": 98.0}}], "electron_capture": {"reaction": "O_i(+2) + e⁻ → O_i(+1)", "centre": "attractive", "energy_released_eV": {"HSE06": 4.03, "DD-r²SCAN": 4.56, "HISS": 4.28, "r²SCAN": 3.89}, "barrier_rests_on_an_extended_curve_in": "HSE06, DD-r²SCAN, HISS and r²SCAN", "barrier_on_the_curves_eV": {"HSE06": "0.0 to 0.2, by where the extension begins", "DD-r²SCAN": "0.0 to 0.4, by where the extension begins", "HISS": "0.0 to 0.1, by where the extension begins", "r²SCAN": "0.1 to 0.5, by where the extension begins"}, "Marcus's_barrier_eV": {"HSE06": 0.11, "DD-r²SCAN": 0.19, "HISS": 0.05, "r²SCAN": 0.27}, "emitted_light_eV": {"HSE06": 0.57, "DD-r²SCAN": 0.94, "HISS": 0.38, "r²SCAN": 0.83}, "no_cross_section": "The curves give none."}, "hole_capture": {"reaction": "O_i(+1) + h⁺ → O_i(+2)", "centre": "repulsive", "energy_released_eV": {"HSE06": 2.06, "DD-r²SCAN": 2.31, "HISS": 2.69, "r²SCAN": 1.05}, "barrier_on_the_curves_eV": {"HSE06": 0.03, "DD-r²SCAN": 0.01, "HISS": 0.01}, "Marcus's_barrier_eV": {"HSE06": 0.06, "DD-r²SCAN": 0.04, "HISS": 0.04, "r²SCAN": 0.17}, "absorbed_light_that_frees_the_carrier_eV": {"HSE06": 5.52, "DD-r²SCAN": 5.94, "HISS": 6.59, "r²SCAN": 4.11}, "doubts_on_the_cross_section": "In HSE06 and r²SCAN the curves cross close to the minimum at which the coupling was taken, where a coupling that is linear in the move vanishes, so the cross-section may be off tenfold or more, mostly by being too small.", "direct_multiphonon_cross_section_at_300_K_cm²": {"HSE06": 1.8e-17, "r²SCAN": 5.3e-18}, "in_HSE06": {"coupling_eV_per_u½Å": 0.095, "coupling_taken_at": "O_i(+1)", "Sommerfeld_factor_at_300_K": 0.0097, "coefficient_at_300_K_cm³_per_s": 1.2e-10, "cross_section_cm²": {"150 K": 3.5e-18, "450 K": 3.9e-17}, "its_activation_energy_near_300_K_eV": 0.05}}, "agreement_between_methods": {"the_level_lies": {"in the gap's lower half": "HSE06, DD-r²SCAN, HISS and r²SCAN"}, "the_electron's_capture_is": {"inverted": "HSE06, DD-r²SCAN, HISS and r²SCAN"}, "the_hole's_capture_is": {"not inverted": "HSE06, DD-r²SCAN, HISS and r²SCAN"}, "range_of_λ_among_the_hybrids_as_percent_of_its_mean": 16}, "atoms_in_HSE06": {"orbital_that_takes_the_carrier": "By Löwdin's projections at x = 0.5 and one k-point, which can make like atoms differ, it has 44% on O2 (mostly p), 36% on O4 (mostly p) and 6% on O1 (mostly p), and 1% on the half of the atoms that is furthest from the defect.", "bonds_and_near_distances_that_change_most_Å_from_+2_to_+1": ["O4–O2 1.439 → 2.075", "O1–Hf5 3.033 → 2.852", "Hf6–O4 2.181 → 2.060", "Hf4–O4 2.222 → 2.119", "Hf1–O2 2.220 → 2.125", "Hf7–O8 3.063 → 2.969"], "columns": "atom | place at x = 0, in Å from the defect's middle | move to x = 1, in Å | moments at x = 0 and 1, in μB | Bader charges likewise", "nearest_atoms": ["O1 | 0.87 -0.15 -0.65 | 0.12 -0.10 -0.14 | 0.00 0.09 | -0.69 -0.67", "O2 | -0.64 0.02 1.02 | 0.23 0.10 -0.22 | 0.00 0.57 | -0.70 -0.96", "O3 | 2.27 -0.42 -0.50 | 0.10 -0.03 -0.02 | 0.00 0.02 | -0.76 -0.75", "O4 | -1.50 0.08 2.17 | -0.16 0.15 0.28 | 0.00 0.28 | -0.77 -1.20", "Hf1 | 0.60 -1.76 0.56 | 0.00 0.03 0.00 | 0.00 0.00 | 2.75 2.75", "Hf2 | -2.19 1.25 0.32 | 0.06 -0.07 0.09 | 0.00 0.00 | 2.75 2.76", "Hf3 | 0.42 1.16 -2.34 | 0.01 0.00 -0.01 | 0.00 0.00 | 2.78 2.78", "O5 | -0.91 2.26 -0.94 | 0.01 -0.01 0.01 | 0.00 0.01 | -1.40 -1.41", "Hf4 | 0.34 1.13 2.86 | -0.09 -0.06 -0.05 | 0.00 0.00 | 2.79 2.79", "O6 | 1.23 -0.66 2.31 | -0.01 -0.03 0.04 | 0.00 0.00 | -1.36 -1.37", "O7 | 1.72 2.15 -0.96 | 0.00 -0.01 0.00 | 0.00 0.00 | -1.38 -1.39", "O8 | 1.28 -0.53 -3.08 | 0.04 0.03 -0.07 | 0.00 0.01 | -1.36 -1.36", "O9 | -0.82 2.51 1.60 | -0.01 0.06 0.00 | 0.00 0.00 | -1.39 -1.39", "O10 | -2.84 -0.52 -0.40 | 0.01 -0.03 0.03 | 0.00 0.00 | -1.38 -1.39", "Hf5 | 2.94 -1.62 -2.30 | 0.01 -0.02 -0.01 | 0.00 0.00 | 2.79 2.78", "Hf6 | -2.42 -1.74 2.95 | 0.02 0.11 0.00 | 0.00 0.01 | 2.78 2.78", "Hf7 | 3.28 1.09 -4.74 | 0.00 -0.01 0.01 | 0.00 0.00 | 2.79 2.79"]}, "curves_in_HSE06": {"columns": "x | Q in u½Å | the cell's energy in eV above its own minimum, of O_i(+2) | of O_i(+1). Brackets mark a point that the curve leaves out, as one charge's electrons are changing their state there or before it, and a dash one that wasn't obtained.", "points": ["-0.48 | -1.87 | 2.663 | –", "-0.38 | -1.48 | 1.449 | (4.904)", "-0.27 | -1.04 | 0.629 | (4.063)", "-0.18 | -0.72 | 0.266 | (3.671)", "0.00 | 0.00 | 0.000 | (3.163)", "0.25 | 0.97 | 0.297 | 1.824", "0.50 | 1.94 | 0.901 | 0.694", "0.75 | 2.91 | 1.534 | 0.147", "1.00 | 3.88 | 2.090 | 0.000", "1.23 | 4.79 | 2.544 | 0.095", "1.61 | 6.24 | 3.226 | 0.530", "2.04 | 7.93 | (4.186) | 1.408", "2.44 | 9.47 | – | 2.649"]}, "host_crystal": {"primitive_cell_Å": ["0.0000 5.0301 0.0000", "0.0000 0.0000 5.0588", "5.2461 0.0000 0.0000"], "supercell_matrix": [[-2, 1, -1], [1, -2, -1], [-1, -2, 1]], "nearest_image_Å": 12.4, "means_over_directions_in_r²SCAN": {"optical_permittivity": 4.71, "static_permittivity": 21.6, "mean_longitudinal_optical_phonon_meV": 81}, "masses_of_one_band_and_valley_in_HSE06": {"electron": {"density_of_states": 1.9, "harmonic_mean": 1.8}, "hole": {"density_of_states": 3.5, "harmonic_mean": 1.9}}}, "notes_on_the_results": {"notes_with_values_in_HSE06_unless_they_name_another_method": ["At the other charge's structure O_i(+2) has a lower electronic state than the one whose values are given: by 0.13 eV in HSE06 (net spin 0 μB), 0.20 eV in DD-r²SCAN (net spin 0 μB), 0.27 eV in HISS (net spin 0 μB) and 0.07 eV in r²SCAN (net spin 0 μB).", "This O_i(+1) lies 0.98 eV above the lowest that was found at that charge, and so is metastable. The level between the two charges' lowest states is at 1.08 eV from the valence band's edge.", "O_i(+1) is never the lowest charge (a negative U), by at least 0.14 eV: +2 and 0 are equal at 0.93 eV from the valence band's edge.", "In HSE06, DD-r²SCAN, HISS and r²SCAN the carrier changes its orbital on the defect between the minima. The curves keep to one orbital, so barriers beyond that change are less sure."]}, "run_times": ["HSE06 relaxation and search for lower electronic states in our DFT code, 4 runs (145 atoms): 28 to 39 s each on one H100.", "HSE06 in our DFT code: both charges' relaxations, the points of both curves, and the searches for lower electronic states (145 atoms): 237 s on one H100.", "HSE06 relaxation of the perfect supercell, and band edges in the primitive cell, in our DFT code (144 atoms): 20 s on one H200.", "HSE06 electron–phonon couplings with the band edges in our DFT code (145 atoms): 166 s on one H100.", "DD-r²SCAN in our DFT code: both charges' relaxations, the points of both curves, and the searches for lower electronic states (145 atoms): 308 s on one H100.", "DD-r²SCAN relaxation of the perfect supercell, and band edges in the primitive cell, in our DFT code (144 atoms): 23 s on one H200.", "HISS in our DFT code: both charges' relaxations, the points of both curves, and the searches for lower electronic states (145 atoms): 319 s on one H100.", "HISS relaxation of the perfect supercell, and band edges in the primitive cell, in our DFT code (144 atoms): 46 s on one H200.", "r²SCAN in our DFT code: both charges' relaxations, the points of both curves, and the searches for lower electronic states (145 atoms): 1,267 s on 32 vCPUs (AMD EPYC 9755).", "r²SCAN relaxation of the perfect supercell, and band edges in the primitive cell, in our DFT code (144 atoms): 34 s on 32 vCPUs (AMD EPYC)."]}